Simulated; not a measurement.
{"formula": "Mg2TeSe", "space_group": "I-42d", "property": "point defect", "of": {"defect": "Mn on Mg's site"}, "method": {"name": "HSE06 supercell at one k-point, with the atoms held where r²SCAN+rVV10 left them after a search in PBEsol, and corrected for its size", "program": "VASP 6.6.1, with our DFT code for the band gap and the permittivities, and pydefect 0.10.1 for the correction", "known_error": "Twelve levels of V to Ni in five semiconductors, none an oxide or halide, lay 0.2 eV too near the valence band on average and up to 0.75."}, "notes": ["Charges from +3 to −3 were calculated, in a supercell of 48 atoms whose images lie 11.6 Å apart. There, at one mean-value k-point, away from Γ, VASP relaxed 38 defect structures with PBEsol, and then, with r²SCAN+rVV10, the best at each charge that the defect held. A relaxation stops, often at its first step in the second functional, once it is predicted to gain under 4 meV more in the first or 8 meV in the second, and that gain is counted. One that runs out of steps may have up to 50 meV left. The size correction (after Kumagai and Oba) uses a static permittivity of 7.0 to 7.1 by axis.", "Where Mn has a partly filled d or f shell, its levels are less sure, since its structures and spins come from semilocal functionals, and a hybrid too can misplace such a shell.", "Only the nearest neighbours are listed, so longer bonds may be left out.", "The remaining notes are on the crystal's structure and ground state.", "The gap in r²SCAN+rVV10 is typically 20 to 30% too narrow, by our tests.", "With spin–orbit coupling a gap in r²SCAN+rVV10 is usually too narrow, so it needn't be nearer the real one than the gap without."], "caution": "Some of these results are doubtful; see the notes after them.", "structure": {"cell": {"a": 6.189, "c": 12.314}, "sites": [["Mg", "8d", 0.2773, 0.25, 0.125], ["Te", "4a", 0, 0, 0], ["Se", "4b", 0, 0, 0.5]], "relaxed_in": "r²SCAN+rVV10", "starting_structure": "a calculated one from the Alexandria database"}, "values": {"host_band_gap_eV": 3.27, "stable_charges": [0], "transition_levels": []}, "ground_state": {"method": "r²SCAN+rVV10", "program": "our DFT code", "energy_above_hull_meV_per_atom": 22, "magnetic_order": "none"}, "notes_on_the_results": {"notes": ["VASP then ran HSE06 on three of the defect's structures and on the perfect cell, with the atoms held. Those are the states that were stable in r²SCAN or might become so, with any other spin that lay lowest in PBEsol but that neither of the two could hold, and the hybrid hasn't tested any other charge. The valence-band top is the perfect cell's highest level, moved by r²SCAN's step from its k-point to the true top, and the gap of 3.3 eV is HSE06's by our DFT code. These values leave out spin–orbit coupling, which narrows the ground state's gap by 0.17 eV.", "The defect is neutral at every Fermi level, with no level found in the gap. No positive state was found to be stable in the gap (though the crossing (+1/0) lies only 0.02 eV inside the valence band). No negative state was found to be stable in the gap.", "Counting from the valence-band top, the study from r²SCAN+rVV10's energies, in the same gap, has (+1/0) at 0.23 eV.", "At a charge of 0, with five unpaired electrons and 99% of the atoms' spin on one Mn, it has 2 Se at 2.56 Å and 2 Te at 2.76 Å, where Mg had 2 Se at 2.58 Å and 2 Te at 2.78 Å.", "In HSE06 some of the charge is in a band at a charge of +3, so that state is left out.", "HSE06 often makes so wide a gap too narrow, by a few tenths of an eV or, in the widest, by over 2 eV, so levels may lie further from one edge or both than is given, and one just inside the true gap may be missed.", "The remaining notes are on the crystal's structure and ground state.", "An estimate puts this formula's other structure higher. It rests on a stored DFT result in our DFT code's r²SCAN, shifted by a fit to the scale of our DFT code's r²SCAN+rVV10. Only the shift depends on a structure that a learned potential relaxed."]}, "run_times": {"this_property": ["Our DFT code, r²SCAN single point, 2 runs (8 atoms): 7 s (36 k-points) and 9 s (144 k-points) on 4 vCPUs (AMD EPYC).", "Our DFT code, r²SCAN single point with band energies, 3 runs (8 atoms): from 10 s (36 k-points, bands at 9 k-points) to 12 s (36 k-points, bands at 49 k-points) on 4 vCPUs (AMD EPYC), summing to 33 s.", "Our DFT code, HSE06 single point with band energies (8 atoms, 3×3×3 k-mesh, bands at 2 k-points): 22 s on 16 vCPUs (AMD EPYC).", "Our DFT code, r²SCAN DFPT Γ-point phonons, permittivity and Born charges with their ground state (8 atoms, 36 k-points, further k-points of its own for the field's response): 87 s on 4 vCPUs (AMD EPYC).", "pydefect, finite-size charge corrections, 43 runs: 2 to 3 s each on 4 vCPUs (AMD EPYC), summing to 1.8 min.", "Its runs, timed or not, include those on the perfect crystal, and the semilocal search for the defect's structures."]}}